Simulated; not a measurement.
{"formula": "Cs2PuI2Cl2", "space_group": "I4/mmm", "property": "magnetic ground state among collinear orders", "method": {"name": "r²SCAN+rVV10", "program": "dft", "known_error": "On compounds of Ce, Yb and the actinides in our tests, it told rightly whether a magnet has a net moment or is an antiferromagnet in 29 of 41, and gave moments to 30 of 43 that have no magnetic order."}, "notes": ["The moments are spins alone, and a site's is that within a sphere whose radius is about 0.4 of its atom's shortest bond.", "The values with spin–orbit coupling rest on a further run, with no atom moved and the spins started along c. All the others leave it out. A small change in an actinide's spin doesn't show that the coupling matters little.", "The polarisation is averaged over about 0.1 eV.", "A partly filled 5f shell has several states in r²SCAN, and a calculation can end in one that is up to 0.1 eV per atom above the lowest, with another gap and another ranking of the magnetic orders. In our tests, r²SCAN's volumes for metals with moments on plutonium ran from 6% too small to 10% too large. In our tests, r²SCAN put plutonium's dihalides, Pu₂Cl₅ and Pu₂Br₅ 50 to 150 meV per atom below mixtures of the metal and the trihalide. That is doubtful, since a study of the phase diagram of Pu and PuCl₃ found no lower chloride (Los Alamos report LADC-5728).", "The moments on plutonium are the spins alone, without the orbital moment, which opposes the spin and is usually as large or larger. The real moments on plutonium, and their order, may be quite different, and in many such metals they vanish. With five 5f electrons plutonium's real moment is about 1 μB at most, and with six it is zero, so a larger spin here doesn't mean a larger real moment.", "Without a U, r²SCAN+rVV10 can turn an insulating oxide or halide with moments into a metal.", "r²SCAN+rVV10 can give a metal moments that are too large, or that the real one lacks, and can choose the wrong order."], "caution": "Some of these results are doubtful; see the notes after them.", "structure": {"cell": {"a": 5.587, "c": 18.953}, "sites": [["Cs", "4e", 0, 0, 0.3693], ["Pu", "2a", 0, 0, 0], ["I", "4e", 0, 0, 0.1688], ["Cl", "4c", 0, 0.5, 0]], "relaxed_in": "r²SCAN+rVV10", "starting_structure": "a calculated one from the Alexandria database"}, "values": {"magnetic_order": "ferromagnetic", "kind_of_order_is_decided_in_this_method": false, "net_moment_μB_per_formula_unit": 6.0, "magnetisation_T": 0.24, "site_moments_μB": {"Pu": 5.38}, "spin_polarisation_at_fermi_level_percent": 100, "whole_band_gap_of_the_insulating_spin_eV": 4.89, "with_spin_orbit": {"sizes_of_spin_moments_μB": {"Pu": 5.19}, "net_spin_moment_μB_per_formula_unit": 5.86}, "without_it_on_the_same_k_points": {"sizes_of_spin_moments_μB": {"Pu": 5.38}, "net_spin_moment_μB_per_formula_unit": 6.0}, "list_of_orders_from_another_structure_or_filling": [{"order": "spins opposed in 1/4 of the Pu–Pu pairs at 5.58 Å and 1/4 at 10.22 Å", "energy_meV_per_magnetic_atom": -16.2}, {"order": "spins opposed in none of the Pu–Pu pairs at 5.58 Å and half at 10.22 Å", "energy_meV_per_magnetic_atom": -0.1}, {"order": "spins opposed in none of the Pu–Pu pairs at 5.58 Å and all at 10.22 Å", "energy_meV_per_magnetic_atom": 0.0}, {"order": "parallel spins", "energy_meV_per_magnetic_atom": 0}, {"order": "spins opposed in all of the Pu–Pu pairs at 5.58 Å and half at 10.22 Å", "energy_meV_per_magnetic_atom": 50}]}, "ground_state": {"method": "r²SCAN+rVV10", "program": "dft", "energy_above_hull_meV_per_atom": 38}, "notes_on_the_results": {"notes": ["By their coarse meshes of k-points, the list's energies can be several meV off.", "The runs in the list of orders had another structure, spin state or filling of the orbitals than the ground state, so their energies don't measure the coupling of its spins.", "The magnetic order is undecided, since an order that lay near or below parallel spins in rougher runs has no final run on this structure. The values are for the lowest that has one. The pairs that Cl bridges at over 140° are Pu–Cl–Pu at 5.59 Å (180°).", "This is the lowest state found from six collinear starts. The list's distances and energies, per Pu, are from rougher runs with fewer k-points, on the structure to which parallel spins first relaxed. With the two compared states relaxed and with the full k-points, the best other state lies 8.0 meV per Pu higher. The list leaves out further states, from +29 up.", "Parallel spins gain 27 meV per Pu by a distortion that changes the crystal's symmetry, to which an opposed order led. Much of that gain may come from another filling of the f orbitals, and not from the atoms' moves.", "A distortion to a lower symmetry shifts atoms by up to 0.02 Å, which is averaged out in the structure that is given.", "Another order, which lay 0.1 meV per Pu below parallel spins in the rougher runs, has no final run on this state's structure. So their lead may be smaller.", "It is a half-metal, with its gap in the minority spin. DFT can miss strong correlation in the 5f bands of plutonium, so the real states at the Fermi level may be quite different.", "Spin–orbit coupling takes the ground state's density of states at the Fermi level from 0.06 to 0.19 per eV per atom."]}}